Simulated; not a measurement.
{"formula": "In9Ga2Sn", "space_group": "P4/mmm", "property": "relaxed structure and formation energy", "method": {"name": "r²SCAN", "program": "dft", "known_error": "On alloys and other crystals with few anions or none in our tests, it missed measured formation enthalpies by 0.05 eV per atom and volumes by 1.5% on average. Its competing phases and elements may have used any of our builds. Put on one zero, their energies agreed within 0.13 meV per atom in nine of ten, but about one magnetic run in fifty ended in another state."}, "notes": ["The hull is built from a list of measured and predicted phases of these elements, in the same method. Most of those were relaxed by a learned potential and then loosely by DFT, which in a few left the potential's cell as it was.", "The states at the Fermi level are averaged over about 0.1 eV.", "A label such as In1 counts that element's sites, in the structure's order.", "The formation energy is relative to tetragonal In, α-Ga and grey Sn.", "Our list of phases has no other structure of this formula, so none was compared.", "r²SCAN puts grey tin, the reference for Sn, about 0.1 eV per atom too far below white tin, the metal (against the real difference in Mehl et al., arXiv:2010.07168). So a metal's formation energy can be about 0.1 eV too high for each Sn atom, as our fit to measured intermetallics also finds, with a wide scatter. That changes its energy above the hull only where elemental Sn is a competing phase."], "values": {"formation_energy_eV_per_atom": 0.06, "energy_above_hull_meV_per_atom": 75, "cohesive_energy_eV_per_atom": 2.48, "band_gap_eV": 0.0, "states_at_fermi_level_per_eV_per_atom": 0.43, "unenhanced_sommerfeld_coefficient_mJ_per_K2_per_mol_of_atoms": 1.02, "density_g_per_cm3": 7.13, "volume_Å3_per_atom": 25.06, "magnetic_order": "none", "formation_energy_with_spin_orbit_eV_per_atom": 0.061, "band_gap_with_spin_orbit_eV": 0.0, "states_at_fermi_level_with_spin_orbit_per_eV_per_atom": 0.43, "dimensions_of_bonding": 3, "is_polar": false, "nearest_neighbours_Å": {"In–Ga": 3.2, "In–In": 3.2, "In–Sn": 3.2}, "neighbours": {"In1": "4 Sn at 3.20 Å and 8 In at 3.44 Å [cuboctahedron]", "In2": "8 In (4 at 3.20 and 4 at 3.28 Å) and 4 Ga at 3.26 Å [cuboctahedron]", "In3": "4 Ga at 3.20 Å and 8 In (4 at 3.28 and 4 at 3.29 Å) [cuboctahedron]", "In4": "8 In (4 at 3.20, 2 at 3.29 and 2 at 3.44 Å), 2 Ga at 3.31 Å and 2 Sn at 3.44 Å [cuboctahedron]", "Ga": "12 In (4 at 3.20, 4 at 3.26 and 4 at 3.31 Å) [cuboctahedron]", "Sn": "12 In (4 at 3.20 and 8 at 3.44 Å) [cuboctahedron]"}, "lowest_mixture_of_other_formulas": [{"formula": "In", "space_group": "Cmce", "share_of_atoms": 0.75, "formation_energy_eV_per_atom": -0.019, "lies_below_the_elements_reference": true, "structure_is_by_analogy": true}, {"formula": "Ga", "share_of_atoms": 0.167}, {"formula": "Sn", "share_of_atoms": 0.083}], "energy_above_that_mixture_meV_per_atom": 75}, "structure": {"cell": {"a": 4.519, "c": 14.726}, "sites": [["In", "1a", 0, 0, 0], ["In", "2e", 0, 0.5, 0.5], ["In", "2g", 0, 0, 0.3381], ["In", "4i", 0, 0.5, 0.176], ["Ga", "2h", 0.5, 0.5, 0.3406], ["Sn", "1c", 0.5, 0.5, 0]], "relaxed_in": "r²SCAN", "before_relaxation": {"source": "a calculated one from the Alexandria database", "space_group": "P2/m", "cell": {"a": 4.49, "b": 4.49, "c": 15.388, "beta": 90.74}, "sites": [["In", "1a", 0, 0, 0], ["In", "1e", 0.5, 0.5, 0], ["In", "1f", 0, 0.5, 0.5], ["In", "2m", 0.0024, 0, 0.3259], ["In", "2n", 0.0028, 0.5, 0.1637], ["In", "2n", 0.497, 0.5, 0.6742], ["Ga", "2m", 0.4966, 0, 0.8371], ["Sn", "1g", 0.5, 0, 0.5]]}}, "notes_on_the_results": {"notes": ["DFT reaches this structure both by itself and after a learned potential has taken the relaxation's first steps. No distortion of lower symmetry was looked for, except any that an order of spins or orbitals brings, so the crystal may be unstable against one.", "The values with spin–orbit coupling rest on a further run, with no atom moved. All the others leave it out. The coupling's change in the states at the Fermi level is only rough, above all near a band's edge, since its tetrahedra aren't corrected for the bands' curvature.", "The crystal's relaxation began in space group P2/m with 12 atoms in the primitive cell, and ended within 0.03 Å of the higher symmetry of space group P4/mmm.", "No moments survive from a start with parallel spins."]}, "run_times": {"relaxation_and_ground_state": ["The learned potential PET-MAD, first guess at the structure, which DFT may not use (12 atoms): 17 s on 4 vCPUs (Intel Xeon).", "r²SCAN single point, 4 runs (12 atoms): from 24 s (112 k-points, light settings) to 33 s (32 k-points, spin-polarised) on 4 vCPUs (Intel Xeon), summing to 1.9 min.", "r²SCAN single point, 2 runs (12 atoms, 112 k-points, spin-polarised, light settings): 12 to 14 s each on 16 vCPUs (Intel Xeon).", "r²SCAN relaxation, 7 runs (12 atoms): from 8 s (50 k-points, 3 steps) to 2.1 min (324 k-points, 13 steps) on 16 vCPUs (Intel Xeon), summing to 5.7 min.", "r²SCAN single point with band energies (12 atoms, 140 k-points, bands at 240 k-points): 33 s on 16 vCPUs (Intel Xeon).", "r²SCAN single point with density of states (12 atoms, 98 k-points, 784-point k-mesh for the density of states): 29 s on 16 vCPUs (Intel Xeon).", "r²SCAN+SOC single point with density of states (12 atoms, 98 k-points, 784-point k-mesh for the density of states): 60 s on 16 vCPUs (Intel Xeon).", "Together these used 2.3 vCPU-hours."]}}